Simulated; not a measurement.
{"formula": "SrYAuTe3", "space_group": "Pnma", "property": "Bader charges", "method": {"name": "r²SCAN+rVV10, with Bader's analysis of the density", "program": "our DFT code", "known_error": "In our tests on over 100 crystals, our DFT code's and VASP's mean charges of an element differed by 0.01 e in the median, and by about 0.3 e at most, in perchlorates, where our DFT code's match a calculation with all the electrons."}, "notes": ["Sites are numbered by element in the order of the structure's list, and are given only where an element's atoms differ by 0.05 e or more.", "A Bader charge is not an oxidation state: in a salt it's usually smaller, and in an alloy it also counts how the atoms share the space.", "Our own script averages the atoms' charges, and gives any maximum of the density on a bond between two like atoms of a non-metal or metalloid to those atoms.", "The values leave out spin–orbit coupling.", "The remaining notes are on the crystal's structure and ground state.", "Without spin–orbit coupling, a narrow gap in r²SCAN+rVV10 of a compound of Sb, Te, Hg or Tl can be too wide as well as too narrow.", "With spin–orbit coupling a gap in r²SCAN+rVV10 is usually too narrow, so it needn't be nearer the real one than the gap without."], "caution": "The crystal's structure or ground state is in some doubt; see the notes after the results.", "values": {"mean_charges_e": {"Sr": 1.5, "Y": 1.87, "Au": -0.48, "Te": -0.96}, "charges_of_unlike_sites_e": {"Te1": -0.9, "Te2": -0.85, "Te3": -1.13}, "mean_basin_volumes_Å3": {"Sr": 20.4, "Y": 16.1, "Au": 25.8, "Te": 39.7}}, "structure": {"cell": {"a": 11.435, "b": 4.348, "c": 14.597}, "sites": [["Sr", "4c", 0.2235, 0.25, 0.013], ["Y", "4c", 0.4701, 0.25, 0.2454], ["Au", "4c", 0.2519, 0.25, 0.7191], ["Te", "4c", 0.0736, 0.25, 0.5984], ["Te", "4c", 0.2238, 0.25, 0.3382], ["Te", "4c", 0.4614, 0.25, 0.6133]], "relaxed_in": "r²SCAN+rVV10", "starting_structure": "a calculated one from the Open Quantum Materials Database"}, "ground_state": {"method": "r²SCAN+rVV10", "program": "our DFT code", "energy_above_hull_meV_per_atom": 11, "magnetic_order": "none"}, "notes_on_the_results": {"notes": ["The remaining notes are on the crystal's structure and ground state.", "The ground state's band edges weren't searched for again with spin–orbit coupling, so its gap with that may be too wide."]}, "run_times": {"this_property": ["Our DFT code, r²SCAN+rVV10 single point with Bader charges (24 atoms, 60 k-points): 31 s on 16 vCPUs (Intel Xeon)."]}}